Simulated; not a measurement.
{"formula": "Ba2YAuO6", "space_group": "Fm-3m", "property": "lattice thermal conductivity", "of": {"temperature_K": 300}, "method": {"name": "the phonons' Boltzmann equation with three-phonon, four-phonon and isotope scattering, and wave-like tunnelling between branches, on forces from r²SCAN", "program": "The DFT code, phono3py 4.13 and FourPhonon 1.3, with our own scripts for the force constants", "known_error": "In our test of r²SCAN near 300 K on 44 crystals that are bonded in three dimensions, it lay typically 13% above single crystals' measured values and 50% above polycrystals', and one in ten was off by a factor of 2."}, "notes": ["The crystal is taken as perfectly ordered, and any mixing of its elements on one kind of site, as in a solid solution, would usually lower the conductivity, and greatly if their masses differ widely.", "The conductivity is a mean over directions, for the perfect lattice as it is at 0 K, whether or not that survives to this temperature.", "The force constants were fitted to the forces in 52 randomly displaced supercells, with Born charges found by perturbation theory with r²SCAN.", "The strongest bonds set the cubic forces' share, which says little of a loosely held atom.", "The carriers' medians are weighted by the heat that each mode carries, and that of the free path needn't be the product of the other two. These medians follow whichever modes still carry the heat, so more scattering can raise them.", "Branches are counted from the lowest at each wavevector.", "The phonons' mesh has 729 wavevectors, and a listed mode's share of the heat is that of all its equivalent wavevectors together. The modes nearest Γ also stand for the longer waves that the mesh misses, so their shares, and those of the lowest frequencies, depend on the mesh. The four-phonon rates are sampled at random, so the lifetime and share of a mode that is scattered mostly that way can be far off.", "Tunnelling between branches is in the conductivity, and is left out of the shares of the heat and of the medians.", "Wavevectors q are in the reciprocal axes of the conventional cell.", "The values leave out spin–orbit coupling.", "The remaining notes are on the crystal's structure and ground state.", "In our tests on compounds of Rh, Ir, Pd, Pt or Au with oxygen or a halogen, the gap in r²SCAN was typically 30 to 50% narrower than HSE06's, which may itself be too wide."], "structure": {"cell": {"a": 8.388}, "sites": [["Ba", "8c", 0.25, 0.25, 0.25], ["Y", "4a", 0, 0, 0], ["Au", "4b", 0.5, 0.5, 0.5], ["O", "24e", 0.2622, 0, 0]], "relaxed_in": "r²SCAN", "starting_structure": "a calculated one from the Open Quantum Materials Database"}, "values": {"conductivity_W_per_m_K": 5.3, "isotopically_pure_conductivity_W_per_m_K": 5.3, "conductivity_in_100_nm_grains_W_per_m_K": 4.2, "frequency_below_which_heat_is_carried_in_100_nm_grains_cm-1": {"50%": 106, "90%": 284}, "percent_of_heat_by_the_lowest_three_branches_in_100_nm_grains": 38, "lattice_thermal_diffusivity_mm2_per_s": 2.3, "isochoric_heat_capacity_MJ_per_m3_K": 2.31, "heat_carriers": {"median_free_path_nm": 10, "median_speed_km_per_s": 2.8, "median_lifetime_ps": 4.4, "percent_of_heat_capacity_that_carries_half_the_heat": 3.3}, "frequency_below_which_heat_is_carried_cm-1": {"50%": 85, "90%": 236}, "percent_of_heat_by_frequency_cm-1": {"0 to 50": 24, "50 to 100": 31, "100 to 150": 28, "150 to 200": 4, "200 to 250": 3, "250 to 300": 3, "300 to 350": 4, "over 350": 2}, "percent_of_heat_by_branch": {"1": 14, "2": 16, "3": 19, "4": 3, "5": 1, "6": 5, "7 to 30": 42}, "modes_that_carry_the_most_heat": [{"branch": 3, "at": "q = (1/9, 1/9, 1/9)", "equivalent_wavevectors": 8, "frequency_cm-1": 41, "speed_km_per_s": 5.3, "lifetime_ps": 20, "percent_of_heat": 6.4}, {"branch": 3, "at": "q = (2/9, 0, 0)", "equivalent_wavevectors": 6, "frequency_cm-1": 53, "speed_km_per_s": 5.6, "lifetime_ps": 25, "percent_of_heat": 6.1}, {"branch": 3, "at": "q = (2/9, 2/9, 0)", "equivalent_wavevectors": 12, "frequency_cm-1": 68, "speed_km_per_s": 4.8, "lifetime_ps": 11, "percent_of_heat": 3.4}, {"branch": 2, "at": "q = (1/9, 1/9, 1/9)", "equivalent_wavevectors": 8, "frequency_cm-1": 27, "speed_km_per_s": 3.4, "lifetime_ps": 26, "percent_of_heat": 3.4}, {"branch": 1, "at": "q = (1/9, 1/9, 1/9)", "equivalent_wavevectors": 8, "frequency_cm-1": 27, "speed_km_per_s": 3.4, "lifetime_ps": 26, "percent_of_heat": 3.4}, {"branch": 2, "at": "q = (2/9, 2/9, 0)", "equivalent_wavevectors": 12, "frequency_cm-1": 45, "speed_km_per_s": 3.1, "lifetime_ps": 18, "percent_of_heat": 2.3}, {"branch": 2, "at": "q = (1/3, 1/9, 1/9)", "equivalent_wavevectors": 24, "frequency_cm-1": 45, "speed_km_per_s": 2.9, "lifetime_ps": 11, "percent_of_heat": 2.3}, {"branch": 4, "at": "q = (1/3, 1/9, 1/9)", "equivalent_wavevectors": 24, "frequency_cm-1": 80, "speed_km_per_s": 4.5, "lifetime_ps": 4.4, "percent_of_heat": 2.1}], "heat_capacity_weighted_anharmonic_linewidth_percent_of_frequency": 1.7, "cubic_forces_at_classical_thermal_displacements_percent_of_harmonic": 14, "four_phonon_percent_of_heat_carrying_phonons_scattering": 24, "tunnelling_percent_of_conductivity": 5}, "ground_state": {"method": "r²SCAN", "program": "dft", "energy_above_hull_meV_per_atom": 0, "magnetic_order": "none"}, "notes_on_the_results": {"notes": ["The conductivity would be 46% higher without four-phonon scattering, and 4% lower in the relaxation-time approximation.", "Our own correction for the longest sound waves, which phono3py's mesh samples poorly, gives 10% of the conductivity.", "The grains' walls are taken to scatter every phonon. The conductivity in grains includes 0.29 W/(m K) of tunnelling, which was calculated again with the walls' scattering added to the modes' widths.", "Tunnelling isn't calculated again for the mean values without four-phonon scattering and with one isotope of each element, but is held at 0.29 W/(m K).", "By the fitted force constants, the lowest optical mode at Γ is 56 cm⁻¹, with 100% of its kinetic energy on O; and the lowest mode of the waves that double the cell, at X, is 79 cm⁻¹, moving the atoms mostly along the wavevector, with 100% of its kinetic energy on Ba. A mode can be low because its atoms are heavy, so these shares needn't show which atom is held most loosely.", "A separate calculation of its harmonic spectrum, by frozen waves, found no imaginary mode at its own wavevectors."]}, "run_times": {"this_property": ["Drawing of randomly displaced supercells: 1 s on 4 vCPUs (AMD EPYC).", "r²SCAN single point, 46 runs: from 11 s (30 atoms, 4 k-points) to 32 s (40 atoms, 2×2×2 k-mesh) on 4 vCPUs (AMD EPYC), summing to 14 min.", "r²SCAN single point, 10 runs (50 atoms): from 9 s (2×2×2 k-mesh) to 17 s (12 k-points) on 16 vCPUs, summing to 2.0 min.", "r²SCAN DFPT permittivity and Born charges with their ground state (10 atoms, 5×5×5 k-mesh, 7×7×7 k-mesh for the density and further k-points of its own for the field's response): 35 s on 4 vCPUs (AMD EPYC).", "phono3py and FourPhonon, phonon Boltzmann transport with three-phonon scattering and randomly sampled four-phonon processes, after a fit of force constants to given forces (10 atoms, 729 three-phonon q-points): 51 s on 16 vCPUs (AMD EPYC).", "Together these used 1.8 vCPU-hours."]}}